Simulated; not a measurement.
{"formula": "SmPd2Ga", "space_group": "Pnma", "property": "plasma frequency and Fermi velocity", "method": {"name": "r²SCAN", "program": "Our DFT code and BoltzTraP2 26.3.1", "known_error": "In our tests on 28 metals, its plasma frequencies missed the measured ones by 13% in the median and were mostly too high, most of all in the magnets Fe and FeSn, at 1.7 and 2.6 times the measured."}, "notes": ["BoltzTraP2 interpolated the bands from 2142 irreducible k-points. The sums over the Fermi surface are at 300 K, without spin–orbit coupling. The plasma frequency is Drude's, unscreened. All electrons are taken to have one mean free path λ, which isn't calculated. Correlations that make electrons heavier are left out.", "The remaining notes are on the crystal's structure and ground state.", "Sm is calculated as trivalent, with its 4f electrons held in the core, so their moment and levels are left out. Its PAW file is pslibrary's, regenerated with an added f projector that was set by agreement with VASP."], "values": {"plasma_frequency_eV": 3.29, "rms_fermi_velocity_1e5_m_per_s": 4.04, "resistivity_times_mean_free_path_1e-16_ohm_m2": 19.6, "lowest_plasma_frequency_eV": 2.92, "highest_plasma_frequency_eV": 3.87, "resistivity_times_mean_free_path_along_best_axis_1e-16_ohm_m2": 14.6, "resistivity_times_mean_free_path_along_worst_axis_1e-16_ohm_m2": 24.1}, "structure": {"cell": {"a": 7.457, "b": 7.087, "c": 5.665}, "sites": [["Sm", "4c", 0.0327, 0.25, 0.148], ["Pd", "8d", 0.1794, 0.0526, 0.5886], ["Ga", "4c", 0.3815, 0.25, 0.8525]], "relaxed_in": "r²SCAN", "starting_structure": "a calculated one from the Materials Project"}, "ground_state": {"method": "r²SCAN", "program": "our DFT code", "energy_above_hull_meV_per_atom": 0, "magnetic_order_without_4f_moments": "none"}, "notes_on_the_results": {"notes": ["The plasma frequency is 3.87 eV along b, 2.99 along a and 2.92 along c, with a root mean square of 3.29. On their own k-mesh, these sums have 0.47 states per eV and atom at the Fermi level.", "The resistivity times λ is 14.6 × 10⁻¹⁶ Ω m² along b, 23.4 along c and 24.1 along a, with a harmonic mean of 19.6."]}, "run_times": {"this_property": ["Our DFT code, r²SCAN single point with band energies, 12 runs (16 atoms, 160 k-points): from 14 s (bands at 54 k-points) to 52 s (bands at 714 k-points) on 16 vCPUs (AMD EPYC), summing to 6.7 min.", "BoltzTraP2, band interpolation and Boltzmann transport, 5 runs (16 atoms, 8 bands): from 3 s (54 irreducible k-points) to 25 s (2,142 irreducible k-points) on 4 vCPUs (Intel Xeon), summing to 43 s.", "Together these used 1.8 vCPU-hours."]}}